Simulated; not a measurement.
{"formula": "BaCaVF7", "space_group": "P2_1/c", "property": "refractive index and optical absorption", "method": {"name": "r²SCAN+U by independent particles, moved to HSE06's gap, without excitons, local fields, phonons or spin–orbit coupling", "program": "dft", "known_error": "We have no test on magnets, and in our tests on 54 other crystals with direct gaps over 1.2 eV, it missed the refractive index measured below the gap by 3% on average."}, "notes": ["In a magnet one shift for all transitions is crude, and those within an ion's own shell, which colour many such crystals, are missing.", "The onsets share the error of HSE06's gap. In our tests on 44 magnetic insulators of 3d metals, HSE06 missed the measured gap, mostly an edge of absorption, by 0.7 eV on average, and was usually too wide.", "The remaining notes are on the crystal's structure and ground state.", "In our tests on five chlorides and bromides, the gap in r²SCAN with a U was up to 1.5 eV too narrow. We have tested no fluoride, whose gap may be several eV too narrow.", "r²SCAN+U can choose the wrong magnetic order, or give one to a crystal that really has none."], "caution": "The crystal's structure or ground state is in some doubt; see the notes after the results.", "structure": {"cell": {"a": 5.571, "b": 10.867, "c": 9.439, "beta": 92.04}, "sites": [["Ba", "4e", 0.2296, 0.155, 0.4761], ["Ca", "4e", 0.2175, 0.5731, 0.3643], ["V", "4e", 0.3035, 0.6532, 0.7052], ["F", "4e", 0.0248, 0.7372, 0.7726], ["F", "4e", 0.1046, 0.5206, 0.1458], ["F", "4e", 0.151, -0.0101, 0.1086], ["F", "4e", 0.2218, 0.7355, 0.5278], ["F", "4e", 0.4118, 0.1084, 0.897], ["F", "4e", 0.4031, 0.5568, 0.8632], ["F", "4e", 0.4985, 0.7047, 0.2789]], "relaxed_in": "r²SCAN+U (U = 1 eV on V)", "starting_structure": "a calculated one from the Materials Project"}, "values": {"refractive_index_at_long_wavelengths": 1.52, "electronic_permittivity": 2.31, "refractive_index_at_589_nm": 1.53, "refractive_index_at_589_nm_by_polarisation": {"at 21° from a": 1.52, "along b": 1.53, "at 23° from c": 1.54}, "birefringence_at_long_wavelengths": 0.016, "birefringence_at_589_nm": 0.016, "abbe_number": 82, "onset_of_direct_absorption_at_1_per_μm_eV": 6.52, "onset_above_band_gap_eV": 2.83, "onset_of_direct_absorption_at_10_per_μm_eV": 7.89, "direct_absorption_at_589_nm_per_μm": 0, "efficiency_of_an_ideal_solar_cell_0.5_μm_thick_by_direct_absorption_percent": 0.1}, "ground_state": {"method": "r²SCAN+U", "program": "dft", "energy_above_hull_meV_per_atom": 30, "magnetic_order": "ferromagnetic", "kind_of_order_is_decided_in_this_method": false}, "notes_on_the_results": {"notes": ["Every transition is moved up by 1.82 eV, which makes the least direct gap 3.70 eV, as in HSE06. That is also its band gap.", "The transition across r²SCAN+U's least direct gap, at Γ, is forbidden or nearly so: its Kane energy 2|p|²/m is under 0.01 eV. No transition at that point up to 3.0 eV higher has a mean Kane energy of 1 eV.", "Direct absorption that is under 1 per μm, but can still matter in a thick piece, begins at the least direct gap of 3.70 eV.", "Some polarisation reaches 1 per μm at 6.48 eV, and at 7.36 eV all of them do, a spread of 0.89 eV. The first polarisation lies along b and the last at 3° from a, 90° apart. In between, the strongest absorption falls back to 0.01 per μm, at 7.08 eV.", "Up to 11 eV, the mean ε₂, smoothed by 0.1 eV, has peaks of 0.53 at 8.0 eV and 2.2 at 10.8 eV.", "The remaining notes are on the crystal's structure and ground state.", "The crystal's relaxation moved far from the starting structure.", "The magnetic order is undecided, since the lowest states are too close to rank with confidence."]}, "run_times": {"this_property": ["HSE06 single point with band energies (40 atoms, 16 k-points, bands at 4 k-points, spin-polarised): 1.9 min on 32 vCPUs (AMD EPYC).", "r²SCAN+U single point with independent-particle optics (40 atoms, 72 k-points, 349 bands, k·p interpolation between the k-points, spin-polarised): 2.2 min on 16 vCPUs (AMD EPYC).", "r²SCAN+U single point with independent-particle optics (40 atoms, 72 k-points, 1 k-point for the optics, 117 empty bands, spin-polarised): 2.7 min on 16 vCPUs (AMD EPYC).", "Together these used 2.3 vCPU-hours."]}}